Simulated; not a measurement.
{"formula": "V3Ge", "space_group": "Pm-3n", "property": "magnetic order and moments", "units": {"net spin moment": "μB per formula unit", "spin moment of V": "μB"}, "notes": ["An atom's calculated moment is the spin within a sphere whose radius is about 0.4 of its shortest bond. That isn't what is measured: in an ionic crystal it leaves out part of the ion's spin, a tenth in one test. So no difference from a measured moment is worked out.", "The measured volume is a single paper's, mostly at room temperature, and other papers' can differ from it by 1 or 2%.", "A ground state's magnetic order is among collinear orders.", "A ground state's net spin moment is of the spins alone.", "A ground state's spin moment of V is of the spin within an atomic sphere.", "A hybrid's magnetic order is among a few collinear orders from r²SCAN's search.", "The starting structure is a measured one from the Crystallography Open Database, with 8 atoms in the primitive cell.", "Each ground state has the lowest of a few collinear magnetic orders, which needn't be the real crystal's.", "A method without structure_from relaxed the crystal itself. Its time sums all of its runs on this crystal, with any search of magnetic orders. A method with structure_from starts from that ground state, whose runs its time leaves out, and so does one with relaxed_again_from, which then relaxes the crystal by its own method. Runs on elements and free atoms, which many crystals share, are mostly left out too. Machines differ, so like runs' times can differ severalfold. K-points are counted before symmetry."], "calculated": {"the local density approximation": [{"method": "LDA", "program": "our DFT code", "values": {"magnetic order": "none", "net spin moment": 0.0, "spin moment of V": 0.0}, "volume_above_measured_percent": -7.1, "vCPU_hours": 0.51, "longest_run": "Our DFT code, LDA single point (16 atoms, 250 k-points, spin-polarised, light settings): 2.7 min on 4 vCPUs (Intel Xeon)"}], "GGAs": [{"method": "AM05", "program": "VASP 6.6.1", "values": {"magnetic order": "none", "net spin moment": 0.0, "spin moment of V": 0.0}, "volume_above_measured_percent": -4.7}, {"method": "BLYP", "program": "our DFT code", "values": {"magnetic order": "none", "net spin moment": 0.0, "spin moment of V": 0.0}, "volume_above_measured_percent": 2.9, "vCPU_hours": 0.51, "longest_run": "Our DFT code, BLYP single point (16 atoms, 250 k-points, spin-polarised, light settings): 1.9 min on 4 vCPUs (Intel Xeon)"}, {"method": "PBE", "program": "VASP 6.6.1", "values": {"magnetic order": "none", "net spin moment": 0.0, "spin moment of V": 0.0}, "volume_above_measured_percent": -0.7}, {"method": "PBE", "program": "our DFT code", "values": {"magnetic order": "none", "net spin moment": 0.0, "spin moment of V": 0.0}, "volume_above_measured_percent": -0.8, "vCPU_hours": 0.6, "longest_run": "Our DFT code, PBE single point (16 atoms, 250 k-points, spin-polarised, light settings): 94 s on 4 vCPUs (Intel Xeon)"}, {"method": "PBEsol", "program": "our DFT code", "values": {"magnetic order": "none", "net spin moment": 0.0, "spin moment of V": 0.0}, "volume_above_measured_percent": -4.4, "vCPU_hours": 0.6, "longest_run": "Our DFT code, PBEsol single point (16 atoms, 250 k-points, spin-polarised, light settings): 3.1 min on 4 vCPUs (Intel Xeon)"}, {"method": "PBEsol", "program": "VASP 6.6.1", "values": {"magnetic order": "none", "net spin moment": 0.0, "spin moment of V": 0.0}, "volume_above_measured_percent": -4.4}, {"method": "revPBE", "program": "our DFT code", "values": {"magnetic order": "none", "net spin moment": 0.0, "spin moment of V": 0.0}, "volume_above_measured_percent": 0.9, "vCPU_hours": 0.55, "longest_run": "Our DFT code, revPBE single point (16 atoms, 250 k-points, spin-polarised, light settings): 1.8 min on 4 vCPUs (Intel Xeon)"}, {"method": "RPBE", "program": "our DFT code", "values": {"magnetic order": "none", "net spin moment": 0.0, "spin moment of V": 0.0}, "volume_above_measured_percent": 1.5, "vCPU_hours": 0.54, "longest_run": "Our DFT code, RPBE single point (16 atoms, 250 k-points, spin-polarised, light settings): 98 s on 4 vCPUs (Intel Xeon)"}], "GGAs with dispersion forces": [{"method": "BEEF-vdW", "program": "VASP 6.6.1", "values": {"magnetic order": "none", "net spin moment": 0.0, "spin moment of V": 0.0}, "volume_above_measured_percent": -0.6}, {"method": "optB86b-vdW", "program": "VASP 6.6.1", "values": {"magnetic order": "none", "net spin moment": 0.0, "spin moment of V": 0.0}, "volume_above_measured_percent": -3.0}, {"method": "optB88-vdW", "program": "VASP 6.6.1", "values": {"magnetic order": "none", "net spin moment": 0.0, "spin moment of V": 0.0}, "volume_above_measured_percent": -1.5}, {"method": "PBE+D3", "program": "our DFT code", "values": {"magnetic order": "none", "net spin moment": 0.0, "spin moment of V": 0.0}, "volume_above_measured_percent": -4.8, "vCPU_hours": 0.92, "longest_run": "Our DFT code, PBE+D3 single point (16 atoms, 250 k-points, spin-polarised, light settings): 3.8 min on 4 vCPUs (Intel Xeon)"}, {"method": "rev-vdW-DF2", "program": "VASP 6.6.1", "values": {"magnetic order": "none", "net spin moment": 0.0, "spin moment of V": 0.0}, "volume_above_measured_percent": -2.7}, {"method": "revPBE+D3", "program": "our DFT code", "values": {"magnetic order": "none", "net spin moment": 0.0, "spin moment of V": 0.0}, "volume_above_measured_percent": -6.9, "vCPU_hours": 0.83, "longest_run": "Our DFT code, revPBE+D3 single point (16 atoms, 250 k-points, spin-polarised, light settings): 2.9 min on 4 vCPUs (Intel Xeon)"}, {"method": "rVV10", "program": "VASP 6.6.1", "values": {"magnetic order": "none", "net spin moment": 0.0, "spin moment of V": 0.0}, "volume_above_measured_percent": 0.4}, {"method": "vdW-DF-cx", "program": "VASP 6.6.1", "values": {"magnetic order": "none", "net spin moment": 0.0, "spin moment of V": 0.0}, "volume_above_measured_percent": -4.1}, {"method": "vdW-DF2", "program": "VASP 6.6.1", "values": {"magnetic order": "none", "net spin moment": 0.0, "spin moment of V": 0.0}, "volume_above_measured_percent": 4.7}, {"method": "vdW-DF3-opt2", "program": "VASP 6.6.1", "values": {"magnetic order": "none", "net spin moment": 0.0, "spin moment of V": 0.0}, "volume_above_measured_percent": -3.1}], "meta-GGAs": [{"method": "LAK", "program": "VASP 6.6.1", "qualified_as": {"net spin moment": "in its own antiferromagnetic order"}, "values": {"magnetic order": "antiferromagnetic", "net spin moment": 0.0, "spin moment of V": 1.29}, "volume_above_measured_percent": 5.4}, {"method": "MS2", "program": "VASP 6.6.1", "qualified_as": {"magnetic order": "undecided"}, "notes": ["In our tests on magnetic metals, MS2's runs in VASP on one structure settled in states up to 0.17 eV per atom apart."], "values": {"magnetic order": "ferromagnetic", "net spin moment": 0.49, "spin moment of V": 0.12}, "volume_above_measured_percent": -3.5}, {"method": "OFR2", "program": "VASP 6.6.1", "qualified_as": {"magnetic order": "undecided"}, "caution": "Some of these results are doubtful; see the notes after them.", "values": {"magnetic order": "ferromagnetic", "net spin moment": 0.19, "spin moment of V": 0.05}, "volume_above_measured_percent": -3.6, "notes_on_the_results": {"notes": ["An earlier run with moments ended about 14 meV per atom below this state, in a state of the electrons that the final runs didn't find again. So the energy here is probably too high by about that, and the differences between the orders are in doubt and aren't counted as couplings."]}}, {"method": "revTPSS", "program": "VASP 6.6.1", "values": {"magnetic order": "none", "net spin moment": 0.0, "spin moment of V": 0.0}, "volume_above_measured_percent": -3.8}, {"method": "r²SCAN", "program": "our DFT code", "qualified_as": {"magnetic order": "undecided"}, "notes": ["In our tests r²SCAN made most magnetic metals' net moments too large, a few by over half. A weak moment can be several times too large, and even a large one may not be real."], "values": {"magnetic order": "ferromagnetic", "net spin moment": 0.49, "spin moment of V": 0.12}, "volume_above_measured_percent": -2.5, "vCPU_hours": 1.6, "longest_run": "Our DFT code, r²SCAN single point (8 atoms, 500 k-points, spin-polarised, light settings): 3.6 min on 4 vCPUs (Intel Xeon)"}, {"method": "r²SCAN", "program": "VASP 6.6.1", "qualified_as": {"magnetic order": "undecided"}, "notes": ["In our tests r²SCAN made most magnetic metals' net moments too large, a few by over half. A weak moment can be several times too large, and even a large one may not be real."], "values": {"magnetic order": "ferromagnetic", "net spin moment": 0.51, "spin moment of V": 0.13}, "volume_above_measured_percent": -2.5}, {"method": "r²SCAN", "program": "ABINIT 10.8.3", "qualified_as": {"magnetic order": "undecided"}, "notes": ["In our tests r²SCAN made most magnetic metals' net moments too large, a few by over half. A weak moment can be several times too large, and even a large one may not be real."], "values": {"magnetic order": "ferromagnetic", "net spin moment": 0.51, "spin moment of V": 0.13}, "volume_above_measured_percent": -1.8}, {"method": "r²SCAN+D3", "program": "our DFT code", "qualified_as": {"magnetic order": "undecided"}, "notes": ["In our tests, without D3, r²SCAN made most magnetic metals' net moments too large, a few by over half. A weak moment can be several times too large, and even a large one may not be real."], "values": {"magnetic order": "ferromagnetic", "net spin moment": 0.51, "spin moment of V": 0.13}, "volume_above_measured_percent": -4.2, "vCPU_hours": 2.0, "longest_run": "Our DFT code, r²SCAN+D3 single point (8 atoms, 500 k-points, spin-polarised, light settings): 5.3 min on 4 vCPUs (Intel Xeon)"}, {"method": "r²SCAN+D4", "program": "our DFT code", "qualified_as": {"magnetic order": "undecided"}, "notes": ["In our tests, without D4, r²SCAN made most magnetic metals' net moments too large, a few by over half. A weak moment can be several times too large, and even a large one may not be real."], "values": {"magnetic order": "ferromagnetic", "net spin moment": 0.5, "spin moment of V": 0.12}, "volume_above_measured_percent": -3.1, "vCPU_hours": 1.9, "longest_run": "Our DFT code, r²SCAN+D4 single point (8 atoms, 500 k-points, spin-polarised, light settings): 5.6 min on 4 vCPUs (Intel Xeon)"}, {"method": "r²SCAN+rVV10", "program": "our DFT code", "qualified_as": {"magnetic order": "undecided"}, "notes": ["In our tests, without rVV10, r²SCAN made most magnetic metals' net moments too large, a few by over half. A weak moment can be several times too large, and even a large one may not be real."], "values": {"magnetic order": "ferromagnetic", "net spin moment": 0.49, "spin moment of V": 0.12}, "volume_above_measured_percent": -3.2, "vCPU_hours": 1.6, "longest_run": "Our DFT code, r²SCAN+rVV10 single point (8 atoms, 500 k-points, spin-polarised, light settings): 2.2 min on 4 vCPUs (Intel Xeon)"}, {"method": "SCAN", "program": "VASP 6.6.1", "qualified_as": {"magnetic order": "undecided"}, "values": {"magnetic order": "ferromagnetic", "net spin moment": 0.52, "spin moment of V": 0.13}, "volume_above_measured_percent": -3.5}], "hybrid functionals": [{"method": "B3LYP", "program": "our DFT code", "qualified_as": {"magnetic order": "its energy against the other sort of order wasn't established"}, "values": {"magnetic order": "ferrimagnetic", "net spin moment": 1.19, "spin moment of V": 1.36}, "volume_above_measured_percent": 1.0, "vCPU_hours": 14, "longest_run": "Our DFT code, B3LYP relaxation (16 atoms, 54 k-points, spin-polarised, 4 steps): 21 min on 16 vCPUs (Intel Xeon)"}, {"method": "HSE06", "program": "our DFT code", "qualified_as": {"magnetic order": "undecided"}, "notes": ["In a magnetic alloy or element, HSE06 has several states of the d orbitals, and one of lower symmetry may lie below this one. In our tests in HSE06 one did in four of eight such metals, by 0.04 to 0.21 eV per atom. Opposed spins can themselves lower the symmetry and reach such a state, so the difference between the two orders may be off by as much."], "values": {"magnetic order": "ferrimagnetic", "net spin moment": 1.22, "spin moment of V": 1.45}, "volume_above_measured_percent": -1.7, "vCPU_hours": 14, "longest_run": "Our DFT code, HSE06 relaxation (16 atoms, 54 k-points, spin-polarised, 4 steps): 17 min on 16 vCPUs (AMD EPYC)"}, {"method": "HSE06+D3", "program": "our DFT code", "qualified_as": {"magnetic order": "undecided"}, "notes": ["In a magnetic alloy or element, HSE06+D3 has several states of the d orbitals, and one of lower symmetry may lie below this one. In our tests in HSE06 one did in four of eight such metals, by 0.04 to 0.21 eV per atom. Opposed spins can themselves lower the symmetry and reach such a state, so the difference between the two orders may be off by as much."], "values": {"magnetic order": "ferrimagnetic", "net spin moment": 1.12, "spin moment of V": 1.27}, "volume_above_measured_percent": -7.2, "vCPU_hours": 12, "longest_run": "Our DFT code, HSE06+D3 relaxation (16 atoms, 54 k-points, spin-polarised, 6 steps): 17 min on 16 vCPUs (AMD EPYC)"}, {"method": "HSEsol", "program": "our DFT code", "qualified_as": {"magnetic order": "undecided"}, "notes": ["In a magnetic alloy or element, HSEsol has several states of the d orbitals, and one of lower symmetry may lie below this one. In our tests in HSE06 one did in four of eight such metals, by 0.04 to 0.21 eV per atom. Opposed spins can themselves lower the symmetry and reach such a state, so the difference between the two orders may be off by as much."], "values": {"magnetic order": "ferrimagnetic", "net spin moment": 1.12, "spin moment of V": 1.29}, "volume_above_measured_percent": -4.7, "vCPU_hours": 16, "longest_run": "Our DFT code, HSEsol relaxation (16 atoms, 54 k-points, spin-polarised, 6 steps): 23 min on 16 vCPUs (AMD EPYC)"}, {"method": "PBE0", "program": "our DFT code", "qualified_as": {"magnetic order": "undecided"}, "notes": ["In a magnetic alloy or element, PBE0 has several states of the d orbitals, and one of lower symmetry may lie below this one. In our tests in HSE06 one did in four of eight such metals, by 0.04 to 0.21 eV per atom. Opposed spins can themselves lower the symmetry and reach such a state, so the difference between the two orders may be off by as much."], "values": {"magnetic order": "ferrimagnetic", "net spin moment": 0.48, "spin moment of V": 1.26}, "volume_above_measured_percent": -2.4, "vCPU_hours": 16, "longest_run": "Our DFT code, PBE0 single point (16 atoms, 54 k-points, spin-polarised): 23 min on 16 vCPUs (Intel Xeon)"}, {"method": "r²SCANh", "program": "our DFT code", "qualified_as": {"magnetic order": "undecided"}, "notes": ["In a magnetic alloy or element, r²SCANh has several states of the d orbitals, and one of lower symmetry may lie below this one. In our tests in HSE06 one did in four of eight such metals, by 0.04 to 0.21 eV per atom. Opposed spins can themselves lower the symmetry and reach such a state, so the difference between the two orders may be off by as much."], "values": {"magnetic order": "ferrimagnetic", "net spin moment": 0.44, "spin moment of V": 1.1}, "volume_above_measured_percent": -2.5, "vCPU_hours": 16, "longest_run": "Our DFT code, r²SCANh relaxation (16 atoms, 54 k-points, spin-polarised, 4 steps): 39 min on 16 vCPUs (Intel Xeon)"}]}, "without_a_value": [{"methods": ["r²SCAN0 in our DFT code"], "why": "It gave no result. The electrons did not reach self-consistency."}, {"methods": ["PBE+U in our DFT code"], "why": "Our set-up doesn't run it: PBE+U's Hubbard U and elements' energies were fitted to oxides, and don't hold in an alloy."}, {"methods": ["r²SCAN-L in VASP"], "why": "It gave no result. The electrons settled in another state when the bands were calculated."}], "notes_on_the_results": {"notes_on_several_methods": [{"methods": ["B3LYP", "HSE06", "HSE06+D3", "HSEsol", "PBE0", "r²SCANh"], "note": "Its ground state is ferrimagnetic by opposed spins, unequal in size or number, on sites that are all alike in the starting structure."}]}}